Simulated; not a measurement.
{"formula": "Sc3HfSi8", "space_group": "Pmm2", "property": "orbital make-up of the electronic states", "method": {"name": "r²SCAN, with Löwdin's projections of the states", "program": "our DFT code", "known_error": "In our tests on 61 crystals, our DFT code and VASP agreed within 0.05 eV on a centre and 1 point on a share nine times in ten, but another choice of orbitals often changes a share by 10 to 60% of itself, and typically moves a centre by 0.1 eV, or by 0.3 for an early metal's d and 0.7 for a metal's p."}, "notes": ["Our DFT code projects the states on free atoms' orbitals, made orthogonal by Löwdin's method, and our own script averages over energy, so counts and shares are approximate.", "A shell's centre is the mean energy of the middle 80% of its filled states, over all its element's atoms, and its marks are the means around their 10% and 90% points. Its count includes its share of the bonds, so a formally empty shell has one too.", "Energies are from the Fermi level, and states are counted down to −17 eV. A shell may have gaps between its marks, so its centre is a mean and needn't be a level. Weight in a distant band can pull a mark far out, and the centre too.", "Densities of states are of both spins, and are converged to about 5%, except beside narrow peaks and in dips. Those at the Fermi level are averaged over about 0.1 eV, so beside a steep edge they take in its tail.", "The rest of the states lies in shells that aren't named, such as most elements' outer s, or in no orbital, as between the atoms. Most metals' empty p shells aren't projected on, so their neighbours' counts and shares take in part of that weight.", "The d shell of Sc is wide enough to take in part of the neighbours' states, so its weight in the filled states and at the Fermi level can be too high.", "These states are calculated without spin–orbit coupling, which would split Hf 5d."], "values": {"filled_shells": {"Sc 3d": {"electrons_per_atom": 2.1, "centre_eV": -2.09, "lower_mark_eV": -6.7, "upper_mark_eV": -0.4}, "Hf 5d": {"electrons_per_atom": 3.4, "centre_eV": -2.92, "lower_mark_eV": -7.8, "upper_mark_eV": -0.7}, "Si 3p": {"electrons_per_atom": 2.8, "centre_eV": -3.43, "lower_mark_eV": -8.2, "upper_mark_eV": -0.9}}, "states_at_the_fermi_level_per_eV_per_atom": 0.29, "mean_states_per_eV_per_atom_in_ranges_from_the_fermi_level": {"−1.5 to 0 eV": 0.49, "−0.3 to 0 eV": 0.33, "0 to 0.3 eV": 0.29, "0 to 1.5 eV": 0.27}, "shares_at_the_fermi_level_percent": {"Si 3p": 42, "Sc 3d": 38, "Hf 5d": 11, "the rest": 9}, "states_at_the_fermi_level_per_eV_per_atom_of_its_element": {"Sc 3d": 0.44, "Hf 5d": 0.37, "Si 3p": 0.18}}, "structure": {"cell": {"a": 3.659, "b": 3.71, "c": 14.714}, "sites": [["Sc", "1a", 0, 0, 0], ["Sc", "1b", 0, 0.5, 0.4956], ["Sc", "1c", 0.5, 0, 0.7899], ["Hf", "1d", 0.5, 0.5, 0.2904], ["Si", "1a", 0, 0, 0.3424], ["Si", "1a", 0, 0, 0.6432], ["Si", "1b", 0, 0.5, 0.146], ["Si", "1b", 0, 0.5, 0.8443], ["Si", "1c", 0.5, 0, 0.1469], ["Si", "1c", 0.5, 0, 0.4462], ["Si", "1d", 0.5, 0.5, 0.6426], ["Si", "1d", 0.5, 0.5, 0.9441]], "relaxed_in": "r²SCAN", "starting_structure": "a calculated one from the Materials Project"}, "ground_state": {"method": "r²SCAN", "program": "our DFT code", "energy_above_hull_meV_per_atom": 48, "magnetic_order": "none"}, "notes_on_the_results": {"notes": ["Within 1.5 eV of the Fermi level the density of states, per eV and atom and averaged over about 0.1 eV, is highest (0.65) at −1.20 eV. Within 1.5 eV of the Fermi level it is lowest (0.12) at +0.80 eV."]}, "run_times": {"this_property": ["Our DFT code, r²SCAN single point with density of states (12 atoms, 300 k-points, 1,620-point k-mesh for the density of states): 46 s on 16 vCPUs (AMD EPYC)."]}}